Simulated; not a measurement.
{"material": "amorphous SiO₂/largely crystalline HfO₂ with an oxide layer of 75% Ba and 25% Dy", "family": "dipole layers between amorphous silica and largely crystalline hafnia", "design": {"dopant": "Ba", "codopant": "Dy", "share": 25}, "added_cations_1e14_per_cm2": {"Ba": 5.44, "Dy": 1.81}, "method": "Learned potentials made this structure. NEP89 quenched the two films, and PET-MAD relaxed them, and then, with every mass set to 25 u, melted the middle of the stack at 5000 K, held it at 3200 K for 4.5 ps, cooled it to 1400 K in 9 ps and then to 100 K, and relaxed it. r²SCAN in our DFT code at 500 eV (PAW, Γ point, dipole correction) then relaxed it for up to 12 steps, towards 0.12 eV/Å. Atoms tagged 0 stayed where the potentials put them, and those tagged 2 moved as one body. The undoped stacks' and crystalline oxides' values were calculated beforehand in our DFT code, with the same PAW files. A threshold shift is the vacuum step of a blank, which is the same stack with a layer of HfO₂, less this stack's. The learned potential is poor for open 4f shells, so it melted Y in place of Dy, and only the DFT relaxation tells the two apart. There Dy is trivalent, with its 4f electrons held in the core, so their levels are left out of the gap.", "check_against_measurements": "This method missed its check: for six elements, differences between mean shifts were 0.32 V off, where 0.25 was allowed and predicting no change gives 0.44. That supports a large change's direction, and not its size. The other quantities are unchecked. No measured shift was compared for Ba. Measured with Dy alone, in other stacks: about −0.25 V from a 1 nm cap, of which an unknown share reached the interface (Van Elshocht et al., Journal of Vacuum Science and Technology B 27, 209, 2009).", "limits": "There is no silicon channel, gate metal or fixed charge, and the layer was put at the interface by hand. The potentials have no explicit long-range electrostatics. PET-MAD's energies favour large dipoles more than r²SCAN's do, so it probably exaggerates differences between layers. The slab's free faces can set its gap. The melt's height is fixed by an assumed volume for each oxide, which the added thickness mostly repeats.", "note": "This is one small glass. Its step scatters from glass to glass by 0.6 to 1.2 V, depending on the layer, so only the mean of many is a prediction. A state's shares are as our DFT code divides it among the atoms, and another division would give other shares.", "caution": "Some of these results are doubtful; see the notes after them.", "zero_of_the_shifts": "The blank only adds HfO₂ to HfO₂, which should shift nothing, yet its vacuum step lies 0.26 ± 0.05 V from that of the stack with no layer, for an unknown cause. So the zero of these shifts is unsure by about that much, and those from the blank were mostly more negative than the measured ones.", "threshold_shift_of_all_cells_V": {"mean": -1.202, "standard_error": 0.08, "cells": 128, "mean_from_the_stack_with_no_layer": -0.937}, "r2SCAN": {"vacuum_step_hafnia_less_silica_eV": -0.41, "slab_gap_eV": 3.998, "highest_filled_state_shares": {"Si": 0.0, "O": 0.94, "Hf": 0.03, "Dy": 0.0, "Ba": 0.02}, "lowest_empty_state_shares": {"Si": 0.02, "O": 0.47, "Hf": 0.46, "Dy": 0.01, "Ba": 0.03}, "threshold_shift_V": -0.994, "largest_force_left_eV_per_angstrom": 0.073, "dopants": {"Ba": {"effective_coordination_number": 4.78, "oxygen_bond_angstrom": 2.664, "share_of_its_oxygens_on_Si": 0.4, "share_of_its_oxygens_on_Hf": 0.65}, "Dy": {"effective_coordination_number": 6.17, "oxygen_bond_angstrom": 2.288, "share_of_its_oxygens_on_Si": 0.0, "share_of_its_oxygens_on_Hf": 1.0}}, "Si_O_Si_bridges": 44, "oxygens_on_one_Si": 8, "O_O_bonds": 0}, "structure_from_the_learned_potentials": {"cell_angstrom": [10.5, 10.5, 29.0], "elements": "Si O Si O O Si Si O Si O O O O Si O Si O O O O Si O Si O O Si Si Si O O O O Si O O Si O O O Si O O O Si O Si O O O O O O O Si Si O O O O O O O Si Si Si O Si O O Si O O O Hf O O O Hf Hf O Hf O O O O O O O O O O Hf O O O Hf O O O Hf O O O O O Hf O O O Hf O Hf O Hf Hf O Hf O O O O O Hf Hf O Hf Hf O O O Hf O Hf Hf O O Hf O O O Hf O Hf Hf Dy O O O O O O Ba O O O Dy Ba Ba Ba Ba Ba", "tags": "00001100011011111111101000011110101011010100110101001100111000000000110012211121221212212221111111212211222122122122121112221111221221122122211111111111111111111", "positions_angstrom": [[4.75, 7.036, 8.357], [2.42, 5.132, 5.611], [0.911, 1.338, 5.876], [9.968, 1.146, 5.107], [9.044, 7.993, 11.861], [7.242, 5.584, 9.032], [4.015, 5.354, 5.989], [6.361, 6.863, 8.567], [9.177, 10.267, 5.54], [10.192, 7.546, 9.524], [8.242, 0.865, 11.723], [8.077, 5.046, 7.71], [1.747, 3.883, 12.063], [4.192, 0.641, 10.706], [6.194, 4.658, 9.908], [9.471, 6.865, 10.832], [3.072, 4.348, 9.873], [1.564, 7.244, 15.492], [4.53, 0.739, 9.125], [1.958, 8.798, 9.372], [1.81, 4.816, 8.986], [4.184, 5.686, 7.598], [3.003, 8.294, 10.544], [8.884, 2.545, 7.822], [4.571, 6.675, 5.201], [6.017, 2.934, 5.964], [1.333, 4.062, 6.205], [6.918, 1.573, 11.143], [2.445, 7.498, 11.793], [10.308, 5.73, 11.744], [3.611, 9.71, 11.12], [9.097, 10.41, 7.18], [0.27, 4.233, 11.334], [2.568, 8.235, 5.22], [3.2, 1.873, 11.083], [8.727, 3.839, 6.849], [0.464, 4.348, 9.744], [6.97, 1.412, 9.517], [7.56, 3.459, 5.76], [0.162, 6.573, 16.093], [10.188, 4.301, 6.212], [6.826, 3.052, 11.781], [1.618, 2.688, 5.37], [0.97, 7.788, 8.573], [1.771, 6.363, 8.601], [9.786, 1.307, 11.291], [4.386, 8.223, 7.297], [0.335, 0.644, 12.261], [6.209, 0.022, 7.216], [9.862, 0.952, 9.676], [0.701, 8.116, 7.038], [10.209, 9.089, 5.02], [9.816, 2.962, 11.592], [3.124, 3.482, 11.221], [6.171, 10.5, 5.586], [0.667, 1.459, 7.476], [8.271, 6.021, 10.179], [4.439, 4.03, 11.968], [4.2, 7.442, 9.816], [5.818, 1.536, 5.125], [7.659, 10.104, 5.01], [1.819, 3.884, 7.726], [4.148, 8.184, 5.674], [5.887, 1.155, 8.326], [1.2, 8.951, 5.734], [4.926, 4.071, 5.572], [9.696, 1.158, 8.066], [5.078, 9.391, 5.085], [9.936, 5.503, 15.188], [6.014, 4.467, 11.548], [1.77, 10.483, 5.746], [5.759, 2.565, 7.535], [1.794, 4.453, 20.332], [4.302, 2.483, 23.566], [0.301, 9.487, 21.977], [3.114, 5.657, 18.249], [7.92, 2.38, 18.616], [5.824, 9.462, 19.772], [6.967, 7.733, 22.463], [8.664, 9.955, 18.132], [4.304, 5.982, 23.564], [3.158, 0.734, 23.987], [6.088, 9.069, 17.793], [5.6, 7.732, 23.935], [0.403, 6.126, 17.643], [0.303, 5.985, 21.977], [5.552, 9.486, 21.979], [3.02, 3.653, 15.34], [0.348, 4.233, 23.932], [8.077, 2.483, 22.174], [8.08, 5.984, 22.172], [0.514, 6.069, 19.601], [5.558, 5.74, 19.065], [4.866, 5.572, 16.068], [1.809, 7.554, 20.354], [3.889, 5.616, 20.069], [9.892, 8.089, 16.198], [6.605, 0.788, 20.33], [8.408, 4.234, 23.985], [9.758, 9.47, 19.854], [5.549, 2.485, 21.978], [3.16, 7.734, 23.986], [1.937, 0.687, 20.374], [3.075, 8.852, 17.556], [0.298, 2.482, 21.974], [9.553, 2.482, 23.562], [3.157, 4.234, 23.99], [0.835, 9.47, 18.667], [5.599, 4.232, 23.934], [9.556, 9.483, 23.565], [4.256, 0.191, 19.236], [9.552, 5.982, 23.562], [0.351, 0.735, 23.934], [3.867, 4.046, 17.047], [1.716, 4.234, 22.461], [2.83, 9.484, 22.175], [2.124, 2.506, 19.535], [5.552, 5.983, 21.977], [0.211, 0.331, 16.416], [4.296, 7.992, 19.797], [9.534, 4.732, 19.864], [8.41, 0.736, 23.989], [4.304, 9.484, 23.564], [6.966, 0.734, 22.464], [5.447, 2.828, 17.519], [2.718, 9.344, 19.533], [7.906, 8.531, 16.788], [4.12, 3.555, 19.843], [2.827, 2.484, 22.176], [2.83, 5.983, 22.175], [5.926, 2.547, 19.499], [5.6, 0.735, 23.936], [1.716, 0.733, 22.46], [1.337, 9.164, 16.511], [2.703, 2.4, 17.723], [8.078, 9.484, 22.181], [1.718, 7.734, 22.461], [0.166, 2.451, 18.827], [8.409, 7.731, 23.989], [0.35, 7.735, 23.933], [6.966, 4.234, 22.461], [7.103, 3.956, 20.388], [9.453, 1.378, 17.525], [9.085, 2.773, 20.194], [7.713, 6.062, 19.525], [9.351, 0.788, 20.419], [9.534, 7.449, 19.788], [7.498, 6.692, 17.364], [7.015, 8.821, 15.112], [7.014, 7.941, 20.394], [5.582, 0.731, 11.588], [0.957, 2.115, 14.698], [6.32, 5.661, 12.547], [9.083, 2.442, 15.988], [2.331, 10.072, 15.103], [4.853, 7.161, 17.534], [6.735, 8.298, 12.705], [3.335, 5.727, 13.936], [4.44, 0.438, 16.534], [0.7, 8.797, 13.133], [7.653, 4.516, 15.654]]}, "structure_after_r2SCAN": {"cell_angstrom": [10.5, 10.5, 29.0], "elements": "Si O Si O O Si Si O Si O O O O Si O Si O O O O Si O Si O O Si Si Si O O O O Si O O Si O O O Si O O O Si O Si O O O O O O O Si Si O O O O O O O Si Si Si O Si O O Si O O O Hf O O O Hf Hf O Hf O O O O O O O O O O Hf O O O Hf O O O Hf O O O O O Hf O O O Hf O Hf O Hf Hf O Hf O O O O O Hf Hf O Hf Hf O O O Hf O Hf Hf O O Hf O O O Hf O Hf Hf Dy O O O O O O Ba O O O Dy Ba Ba Ba Ba Ba", "tags": "00001100011011111111101000011110101011010100110101001100111000000000110012211121221212212221111111212211222122122122121112221111221221122122211111111111111111111", "positions_angstrom": [[4.75, 7.036, 8.357], [2.42, 5.132, 5.611], [0.911, 1.338, 5.876], [9.968, 1.146, 5.107], [8.96, 8.004, 11.759], [7.221, 5.561, 9.016], [4.015, 5.354, 5.989], [6.361, 6.863, 8.567], [9.177, 10.267, 5.54], [10.179, 7.522, 9.49], [8.228, 0.872, 11.717], [8.077, 5.046, 7.71], [1.712, 3.877, 12.019], [4.168, 0.652, 10.687], [6.15, 4.631, 9.846], [9.435, 6.849, 10.793], [3.059, 4.356, 9.863], [1.444, 7.202, 15.202], [4.524, 0.742, 9.109], [1.956, 8.825, 9.331], [1.801, 4.826, 8.98], [4.184, 5.686, 7.598], [2.987, 8.311, 10.509], [8.884, 2.545, 7.822], [4.571, 6.675, 5.201], [6.017, 2.934, 5.964], [1.333, 4.062, 6.205], [6.909, 1.578, 11.132], [2.384, 7.495, 11.711], [10.284, 5.745, 11.711], [3.622, 9.706, 11.097], [9.097, 10.41, 7.18], [0.236, 4.245, 11.309], [2.568, 8.235, 5.22], [3.143, 1.857, 11.036], [8.727, 3.839, 6.849], [0.446, 4.366, 9.719], [6.973, 1.392, 9.509], [7.56, 3.459, 5.76], [0.02, 6.538, 15.763], [10.188, 4.301, 6.212], [6.834, 3.069, 11.735], [1.618, 2.688, 5.37], [0.97, 7.788, 8.573], [1.786, 6.373, 8.587], [9.76, 1.328, 11.266], [4.386, 8.223, 7.297], [0.345, 0.674, 12.187], [6.209, 0.022, 7.216], [9.834, 0.939, 9.662], [0.701, 8.116, 7.038], [10.209, 9.089, 5.02], [9.769, 2.98, 11.538], [3.087, 3.464, 11.196], [6.171, 10.5, 5.586], [0.667, 1.459, 7.476], [8.254, 5.969, 10.16], [4.429, 3.97, 11.915], [4.201, 7.456, 9.808], [5.818, 1.536, 5.125], [7.659, 10.104, 5.01], [1.819, 3.884, 7.726], [4.148, 8.184, 5.674], [5.887, 1.155, 8.326], [1.2, 8.951, 5.734], [4.926, 4.071, 5.572], [9.696, 1.158, 8.066], [5.078, 9.391, 5.085], [9.794, 5.5, 14.825], [5.977, 4.449, 11.487], [1.77, 10.483, 5.746], [5.759, 2.565, 7.535], [1.687, 4.391, 19.977], [4.178, 2.412, 23.212], [0.177, 9.416, 21.623], [3.012, 5.64, 17.9], [7.795, 2.285, 18.28], [5.721, 9.409, 19.447], [6.843, 7.662, 22.109], [8.544, 9.885, 17.799], [4.18, 5.911, 23.21], [3.034, 0.663, 23.633], [5.982, 9.023, 17.47], [5.476, 7.661, 23.581], [0.251, 6.043, 17.292], [0.179, 5.914, 21.623], [5.428, 9.415, 21.625], [2.986, 3.634, 15.046], [0.224, 4.162, 23.578], [7.953, 2.412, 21.82], [7.956, 5.913, 21.818], [0.389, 5.988, 19.254], [5.436, 5.684, 18.757], [4.829, 5.497, 15.793], [1.751, 7.428, 19.998], [3.736, 5.609, 19.74], [9.764, 8.05, 15.875], [6.523, 0.715, 19.998], [8.284, 4.163, 23.631], [9.601, 9.396, 19.516], [5.425, 2.414, 21.624], [3.036, 7.663, 23.632], [1.838, 0.632, 20.02], [2.994, 8.788, 17.265], [0.174, 2.411, 21.62], [9.429, 2.411, 23.208], [3.033, 4.163, 23.636], [0.726, 9.37, 18.38], [5.475, 4.162, 23.58], [9.432, 9.412, 23.211], [4.165, 0.144, 18.908], [9.428, 5.911, 23.208], [0.227, 0.664, 23.58], [3.802, 3.99, 16.769], [1.592, 4.163, 22.107], [2.706, 9.414, 21.821], [2.005, 2.446, 19.178], [5.428, 5.912, 21.624], [0.115, 0.251, 16.133], [4.206, 7.932, 19.486], [9.423, 4.647, 19.511], [8.286, 0.664, 23.635], [4.18, 9.413, 23.21], [6.842, 0.663, 22.11], [5.361, 2.738, 17.175], [2.616, 9.281, 19.224], [7.778, 8.48, 16.466], [4.002, 3.502, 19.442], [2.703, 2.414, 21.822], [2.706, 5.912, 21.821], [5.793, 2.458, 19.163], [5.476, 0.664, 23.582], [1.592, 0.662, 22.106], [1.252, 9.102, 16.252], [2.591, 2.331, 17.368], [7.954, 9.413, 21.827], [1.594, 7.663, 22.107], [0.047, 2.394, 18.471], [8.285, 7.66, 23.635], [0.226, 7.664, 23.579], [6.842, 4.163, 22.107], [6.974, 3.874, 20.034], [9.321, 1.328, 17.18], [8.955, 2.7, 19.852], [7.593, 5.984, 19.191], [9.27, 0.723, 20.078], [9.434, 7.366, 19.457], [7.35, 6.652, 17.039], [6.861, 8.852, 14.814], [6.929, 7.89, 20.033], [5.55, 0.771, 11.574], [0.96, 2.088, 14.539], [6.269, 5.663, 12.454], [8.975, 2.381, 15.641], [2.276, 10.007, 14.856], [4.779, 7.102, 17.243], [6.598, 8.282, 12.446], [3.276, 5.777, 13.767], [4.404, 0.352, 16.196], [0.593, 8.81, 13.01], [7.524, 4.468, 15.314]]}, "notes_on_the_results": {"known_limit": "Where our DFT code holds a lanthanide's 4f shell in the core, it uses pslibrary's PAW files with an added f projector. That projector was set by agreement with VASP, so a repeat in VASP isn't wholly independent. "}, "run_times": ["melt and quench of 2 cells with the learned potential PET-MAD, 64 runs (161 atoms): 2,192 to 5,043 s each on 4 vCPUs (AMD EPYC, Intel Xeon).", "r²SCAN relaxation in our DFT code, 128 runs (161 atoms): 113 to 1,314 s each on 16 vCPUs (AMD EPYC, Intel Xeon).", "HSE06 single point in our DFT code, 4 runs (161 atoms): 537 to 1,134 s each on 16 vCPUs (AMD EPYC, Intel Xeon)."]}